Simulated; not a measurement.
{"formula": "BaAg2SiSe2S2", "space_group": "C2", "property": "Raman spectrum", "method": {"name": "harmonic modes at Γ, from force constants by displacements in r²SCAN+rVV10, and Born charges and Raman tensors by perturbation theory in r²SCAN, with Placzek's formula for a powder's areas at 532 nm and 300 K, off resonance", "program": "The DFT code, with our own scripts for the modes, their symmetries and their areas", "known_error": "In our tests on 40 insulators, half of 110 measured Raman lines were met within 1.4%, and nine in ten within 7%; the line of largest area was the one that is measured strongest in 8 of 10 crystals (whose spectra we took from memory), and no efficiency was set against a measured one."}, "notes": ["Strongest means of largest area. Widths aren't calculated, and a narrow line may stand taller.", "Only a few kinds of bond are examined in naming a mode's motion, so it may also stretch others.", "Stability away from Γ wasn't calculated.", "The remaining notes are on the crystal's structure and ground state.", "r²SCAN+rVV10 puts Cu's and Ag's filled d levels too high, so such a compound's gap is typically 0.6 to 1.1 eV too narrow, and can close."], "caution": "Some of these results are doubtful; see the notes after them.", "structure": {"cell": {"a": 9.661, "b": 8.041, "c": 6.851, "beta": 133.25}, "sites": [["Ag", "2a", 0, 0, 0], ["Ag", "2a", 0, 0.3857, 0], ["Ba", "2b", 0, 0.6792, 0.5], ["Si", "2b", 0, 0.1685, 0.5], ["Se", "4c", 0.1927, 0.3303, 0.8757], ["S", "4c", 0.18, 0.0226, 0.4933]], "relaxed_in": "r²SCAN+rVV10", "starting_structure": "a calculated one from the Open Quantum Materials Database"}, "values": {"lines_allowed_by_symmetry": 21, "strongest_line_cm-1": 308, "strongest_line_percent_of_area": 33, "strongest_line_efficiency_1e-9_per_cm_per_sr": 850, "total_efficiency_1e-9_per_cm_per_sr": 2600, "lines": [{"frequency_cm-1": 38, "symmetry": "B", "area_percent_of_strongest": null, "kinetic_energy_and_motion": "Ag 58%, Ba 22%, Se 18%"}, {"frequency_cm-1": 46, "symmetry": "A", "area_percent_of_strongest": null, "kinetic_energy_and_motion": "Ag 99%"}, {"frequency_cm-1": 47, "symmetry": "B", "area_percent_of_strongest": null, "kinetic_energy_and_motion": "Ba 41%, Ag 35%"}, {"frequency_cm-1": 51, "symmetry": "A", "area_percent_of_strongest": 17, "kinetic_energy_and_motion": "Ag 63%, Ba 21%"}, {"frequency_cm-1": 58, "symmetry": "B", "area_percent_of_strongest": 39, "kinetic_energy_and_motion": "Ag 52%, Ba 20%, Se 19%"}, {"frequency_cm-1": 80, "symmetry": "B", "area_percent_of_strongest": 4, "kinetic_energy_and_motion": "Ag 70%"}, {"frequency_cm-1": 107, "symmetry": "B", "area_percent_of_strongest": 4, "kinetic_energy_and_motion": "Ag 34%, Se 28%"}, {"frequency_cm-1": 112, "symmetry": "A", "area_percent_of_strongest": 2, "kinetic_energy_and_motion": "Ba 54%, Se 34%"}, {"frequency_cm-1": 120, "symmetry": "B", "area_percent_of_strongest": 2, "kinetic_energy_and_motion": "Se 56%, Ba 36%"}, {"frequency_cm-1": 141, "symmetry": "A", "area_percent_of_strongest": 6, "kinetic_energy_and_motion": "Se 73%, S 22%"}, {"frequency_cm-1": 148, "symmetry": "B", "area_percent_of_strongest": 3, "kinetic_energy_and_motion": "S 58%, Se 15%"}, {"frequency_cm-1": 161, "symmetry": "A", "area_percent_of_strongest": 19, "kinetic_energy_and_motion": "Se 91%"}, {"frequency_cm-1": 177, "symmetry": "B", "area_percent_of_strongest": 1, "kinetic_energy_and_motion": "Ag 37%, S 37%, Se 15%"}, {"frequency_cm-1": 207, "symmetry": "A", "area_percent_of_strongest": 12, "kinetic_energy_and_motion": "S 81%, Se 16%"}, {"frequency_cm-1": 218, "symmetry": "A", "area_percent_of_strongest": 45, "kinetic_energy_and_motion": "S 76%, Se 23%"}, {"frequency_cm-1": 219, "symmetry": "B", "area_percent_of_strongest": 23, "kinetic_energy_and_motion": "Se 42%, S 30%, Ag 17%"}, {"frequency_cm-1": 250, "symmetry": "B", "area_percent_of_strongest": 19, "kinetic_energy_and_motion": "S 73%"}, {"frequency_cm-1": 308, "symmetry": "A", "area_percent_of_strongest": 100, "kinetic_energy_and_motion": "S 53%, Si 24%, Se 23%"}, {"frequency_cm-1": 405, "symmetry": "B", "area_percent_of_strongest": 3, "kinetic_energy_and_motion": "Si 82%, Se 17%"}, {"frequency_cm-1": 469, "symmetry": "A", "area_percent_of_strongest": 5, "kinetic_energy_and_motion": "Si 58%, S 40%; stretches Si–S"}, {"frequency_cm-1": 518, "symmetry": "B", "area_percent_of_strongest": 2, "kinetic_energy_and_motion": "Si 61%, S 39%; stretches Si–S"}], "optical_modes_by_where_symmetry_allows_them": {"Raman and infrared": "9A + 12B"}, "mean_electronic_permittivity": 6.17}, "ground_state": {"method": "r²SCAN+rVV10", "program": "dft", "energy_above_hull_meV_per_atom": 12, "magnetic_order": "none"}, "notes_on_the_results": {"notes": ["Its lines under 50 cm⁻¹ aren't counted among the strongest, in the shares or in the efficiencies. They lie close to the laser's own line, and their areas go nearly as the inverse square of an unsure frequency. As calculated, and in percent of the strongest line above 50 cm⁻¹, those areas are 49 at 38, 86 at 46 and 50 at 47 cm⁻¹.", "In the vibration at 308 cm⁻¹, with the largest move of an atom taken as 0.1 Å, the first-order changes of length include +0.04 Å for Si–S (2.12 Å long), +0.10 Å for Si–Se (2.28 Å long), −0.04 to −0.02 Å for Ag–S (2.53 to 2.85 Å long, and changing most at 2.53), −0.02 to −0.01 Å for Ag–Se (2.56 to 2.82 Å long, and changing most at 2.82), −0.08 to +0.03 Å for Ba–S (3.28 to 3.31 Å long, and changing most at 3.31) and −0.02 to −0.01 Å for Ba–Se (3.34 to 3.38 Å long, and changing most at 3.34).", "For the three strongest lines above 50 cm⁻¹, the sites with at least 15% of the kinetic energy are: S (53%), Si (24%) and Se (23%) in the A line at 308 cm⁻¹; S (76%) and Se (23%) in the A line at 218 cm⁻¹; Ag1 (47%), Ba (20%) and Se (19%) in the B line at 58 cm⁻¹. An element's sites are numbered in the structure's order.", "With a least direct gap of only 1.28 eV in r²SCAN+rVV10, the Raman strengths are rough, and in our test a gap of 1.2 eV gave ZnO the wrong strongest line. They grow fast as a gap narrows, so any error in the gap shows in them, and a laser of 2.33 eV that is near the real gap, or above it, gives other strengths, by resonance.", "Polar modes are given at their transverse frequencies, with only the Raman area that is scattered within about 15 cm⁻¹ of those. Their longitudinal and oblique waves scatter at other frequencies, up to 541 cm⁻¹, and are left out of the lines, the total and the shares."]}, "run_times": {"this_property": ["r²SCAN+rVV10 finite-difference Γ-point phonons with their ground state (8 atoms, 5×5×5 k-mesh): 95 s on 16 vCPUs (AMD EPYC).", "r²SCAN DFPT permittivity and Born charges with their ground state (8 atoms, 5×5×5 k-mesh, further k-points of its own for the field's response): 38 s on 16 vCPUs (AMD EPYC).", "r²SCAN DFPT Raman tensors and χ⁽²⁾ with their ground state (8 atoms, 4×4×4 k-mesh, 294-point k-mesh for the density and further k-points of its own for the field's response): 3.3 min on 16 vCPUs (AMD EPYC).", "Together these used 88 vCPU-minutes."]}}